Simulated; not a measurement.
{"formula": "MoRhPd4", "space_group": "P2/m", "property": "magnetic ground state among collinear orders", "method": {"name": "r²SCAN", "program": "dft", "known_error": "On metals with no moment on V to Ni or in an f shell in our tests, it told rightly whether a magnet has a net moment or is an antiferromagnet in 4 of 7, gave moments to 7 of 18 that have no magnetic order, and made weak magnets' moments several times too large. Its competing phases and elements may have used any of our builds. Put on one zero, their energies agreed within 0.13 meV per atom in nine of ten, but about one magnetic run in fifty ended in another state."}, "notes": ["The moments are spins alone, and a site's is that within a sphere whose radius is about 0.4 of its atom's shortest bond."], "caution": "Some of these results are doubtful; see the notes after them.", "values": {"magnetic_order": "ferromagnetic", "kind_of_order_is_decided_in_this_method": false, "net_moment_μB_per_formula_unit": 0.1, "magnetisation_T": 0.013, "site_moments_μB": {"Rh": 0.07}, "spin_polarisation_at_fermi_level_percent": -1, "list_of_orders": [{"order": "parallel spins", "energy_meV_per_magnetic_atom": 0}, {"order": "no moments", "energy_meV_per_magnetic_atom": 0.5}]}, "structure": {"cell": {"a": 4.761, "b": 2.75, "c": 6.745, "beta": 90.18}, "sites": [["Mo", "1a", 0, 0, 0], ["Rh", "1e", 0.5, 0.5, 0], ["Pd", "2m", 0.3274, 0, 0.3252], ["Pd", "2n", 0.1667, 0.5, 0.6717]], "relaxed_in": "r²SCAN", "starting_structure": "a calculated one from the Alexandria database"}, "ground_state": {"method": "r²SCAN", "program": "dft", "energy_above_hull_meV_per_atom": 85}, "notes_on_the_results": {"notes": ["By their coarse meshes of k-points, the list's energies can be several meV off.", "The polarisation is averaged over about 0.1 eV, and is negative since it favours the minority spin.", "The magnetic order is undecided, since the lowest states are too close to rank with confidence. The values are for one of them. DFT often gives a metal weak moments that the real one lacks, so this one's may not be real.", "No state is clearly lower than this one, of those found from six collinear starts. The list's distances and energies, per Rh, are from rougher runs with fewer k-points, on the structure relaxed from parallel spins. With the two compared states relaxed and with the full k-points, the best other state lies 0.4 meV per Rh higher. One rougher run, whose opposed spins are slight within the atomic spheres, ended 1.0 meV per Rh above parallel spins, and isn't counted among the other states."]}}